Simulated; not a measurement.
{"formula": "Bi2Sn3Te2S4", "space_group": "R-3m", "property": "refractive index and optical absorption", "method": {"name": "r²SCAN with spin–orbit coupling, by independent particles, without excitons, local fields or phonons", "program": "dft"}, "notes": ["Optical spectrum by independent particles, in the DFT code with r²SCAN and spin–orbit coupling, on the structure that r²SCAN+rVV10 relaxed, without excitons, local fields or phonons. Each transition is smeared by 0.1 eV, which limits how well an onset is placed.", "Local fields would lower the index and the absorption most for light polarised perpendicular to its layers.", "The remaining notes are on the crystal's structure and ground state.", "Without spin–orbit coupling, the gap in r²SCAN+rVV10 of a compound of Pb, Bi or Po can be far wider than the real one, as it is in PbTe and Bi₂Te₃."], "caution": "Some of these results are doubtful; see the notes after them.", "values": {"refractive_index_at_589_nm": null, "onset_of_direct_absorption_at_1_per_μm_eV": null}, "structure": {"cell": {"a": 4.175, "c": 60.435}, "sites": [["Bi", "6c", 0, 0, 0.4437], ["Sn", "3a", 0, 0, 0], ["Sn", "6c", 0, 0, 0.2792], ["Te", "6c", 0, 0, 0.193], ["S", "6c", 0, 0, 0.0806], ["S", "6c", 0, 0, 0.3603]], "relaxed_in": "r²SCAN+rVV10", "starting_structure": "a calculated one, made by putting other elements into a structure from the Materials Project or the Crystallography Open Database and relaxing it with the learned potential PET-OMat"}, "ground_state": {"method": "r²SCAN+rVV10", "program": "dft", "energy_above_hull_meV_per_atom": 55, "magnetic_order": "none"}, "notes_on_the_results": {"notes": ["Since the spectrum couldn't be moved to HSE06's gap, none of the figures in these notes is given as a value.", "The coupling has inverted r²SCAN's bands, as their symmetry shows, so the gap has closed and opened again. A shift would move such a gap the wrong way. So the spectrum isn't moved to HSE06's gap. r²SCAN's least direct gap is 0.16 eV with the coupling and 0.12 without, and its band gap 0.03 and 0.12.", "Averaged over polarisations, absorption reaches 1 per μm (10⁴ cm⁻¹) at 0.25 eV, which is 0.22 eV above the band gap of 0.03 eV, and 10 per μm at 0.80 eV. At 589 nm (2.10 eV) it is 55 per μm.", "Some polarisation reaches 1 per μm at 0.24 eV, and at 0.35 eV all of them do, a spread of 0.11 eV. By axis, it is first reached at 0.24 eV across c and 0.35 eV along c.", "Up to 7 eV, the mean ε₂ has a peak of 27 at 2.3 eV.", "With the ions held, the mean permittivity is 33.87 in the static limit, for a long-wave index of 5.82 and a birefringence of 0.589. At 589 nm the mean refractive index is 4.74 (4.88 across c and 4.47 along c), with a birefringence of 0.405. That photon's energy lies above the direct gap, so the index there is the real part of a complex one, and can change fast with the wavelength. The mean index doesn't rise from 656 nm to 486, where it is 4.46 and 3.84, so it has no Abbe number.", "Sunlight (AM1.5G) offers 69.0 mA/cm² above the band gap of 0.03 eV, of which a film 500 nm thick on a mirror, with no reflection at its front, absorbs 68.6 by direct transitions. With only the radiative loss of a perfect absorber with that gap, the film's efficiency would be 0.1%.", "Without the coupling, by the same functional and shift, absorption would reach 1 per μm at 0.60 eV, which is 0.48 eV above its band gap of 0.12 eV; the spread between polarisations would be 0.16 eV; at 589 nm the absorption would be 61 per μm and the index 5.30; the film's efficiency would be 0.3%."], "on_the_method": {"known_error": "Our tests don't cover a spectrum that fails its checks."}}, "run_times": {"this_property": ["r²SCAN single point, 2 runs (11 atoms): 8 s (49 k-points) and 14 s (169 k-points) on 4 vCPUs (AMD EPYC).", "r²SCAN single point with band energies (11 atoms, 100 k-points, bands at 56 k-points): 8 s on 16 vCPUs (AMD EPYC).", "r²SCAN single point with band energies, 2 runs (11 atoms, 100 k-points): 9 s (bands at 3 k-points) and 11 s (bands at 24 k-points) on 4 vCPUs (AMD EPYC).", "HSE06 single point with band energies, 3 runs (11 atoms, 49 k-points): from 21 s (bands at 3 k-points) to 35 s (bands at 4 k-points) on 16 vCPUs (AMD EPYC), summing to 78 s.", "r²SCAN+SOC single point with band energies (11 atoms, 49 k-points, with a search for the band edges over many further k-points): 16 s on 16 vCPUs (AMD EPYC).", "r²SCAN+SOC ground state and band symmetries (11 atoms, 6×6×6 k-mesh): 58 s on 16 vCPUs (AMD EPYC).", "r²SCAN+SOC single point with independent-particle optics (11 atoms, 169 k-points, 4,563-point k-mesh for the optics, 110 empty bands): 22 min on 32 vCPUs (AMD EPYC).", "r²SCAN single point with independent-particle optics (11 atoms, 169 k-points, 4,563-point k-mesh for the optics, 55 empty bands): 3.4 min on 16 vCPUs (AMD EPYC).", "r²SCAN single point with independent-particle optics (11 atoms, 169 k-points, 55 empty bands): 8.2 min on 4 vCPUs (AMD EPYC).", "Together these used 14 vCPU-hours."]}}